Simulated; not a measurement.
{"formula": "Ca6Au2Ga", "space_group": "Fmmm", "property": "relaxed structure and formation energy", "method": {"name": "r²SCAN", "program": "dft", "known_error": "On layered and molecular crystals in our tests, it missed measured formation enthalpies by 0.09 eV per atom on average, and without dispersion forces made volumes 4% too large. Its competing phases and elements may have used any of our builds. Put on one zero, their energies agreed within 0.13 meV per atom in nine of ten, but about one magnetic run in fifty ended in another state."}, "notes": ["A learned potential took the relaxation's first steps, and DFT finished it. No distortion of lower symmetry was looked for, except any that an order of spins or orbitals brings, so the crystal may be unstable against one.", "The values with spin–orbit coupling rest on a further run, with no atom moved. All the others leave it out.", "The hull is built from a list of measured and predicted phases of these elements, in the same method. Most of those were relaxed by a learned potential and then loosely by DFT, which in a few left the potential's cell as it was.", "In our tests the cohesive energies of 22 transition metals missed by 0.4 eV per atom on average, and a compound carries its elements' errors in proportion.", "The states at the Fermi level are averaged over about 0.1 eV.", "A label such as Ca1 counts that element's sites, in the structure's order.", "The formation energy is relative to fcc Ca, fcc Au and α-Ga.", "Our list of phases has no other structure of this formula, so none was compared."], "caution": "Some of these results are doubtful; see the notes after them.", "structure": {"cell": {"a": 5.192, "b": 13.251, "c": 15.605}, "sites": [["Ca", "8h", 0, 0.3667, 0], ["Ca", "16m", 0, 0.129, 0.1693], ["Au", "8i", 0, 0, 0.3397], ["Ga", "4a", 0, 0, 0]], "relaxed_in": "r²SCAN", "before_relaxation": {"source": "a calculated one from the Alexandria database", "space_group": "Fmmm", "cell": {"a": 5.225, "b": 13.144, "c": 15.76}, "sites": [["Ca", "8h", 0, 0.3647, 0], ["Ca", "16m", 0, 0.1312, 0.1689], ["Au", "8i", 0, 0, 0.3393], ["Ga", "4a", 0, 0, 0]]}}, "values": {"formation_energy_eV_per_atom": -0.515, "energy_above_hull_meV_per_atom": 54, "cohesive_energy_eV_per_atom": 2.98, "band_gap_eV": 0.0, "states_at_fermi_level_per_eV_per_atom": 0.53, "unenhanced_sommerfeld_coefficient_mJ_per_K2_per_mol_of_atoms": 1.25, "density_g_per_cm3": 4.36, "volume_Å3_per_atom": 29.82, "magnetic_order": "none", "formation_energy_with_spin_orbit_eV_per_atom": -0.519, "band_gap_with_spin_orbit_eV": 0.0, "states_at_fermi_level_with_spin_orbit_per_eV_per_atom": 0.52, "dimensions_of_bonding": 2, "is_polar": false, "nearest_neighbours_Å": {"Ca–Au": 3.06, "Ca–Ga": 3.14}, "neighbours": {"Ca1": "2 Au at 3.06 Å, 2 Ga at 3.14 Å and 5 Ca (1 at 3.53 and 4 at 3.70 Å)", "Ca2": "3 Au (2 at 3.11 and 1 at 3.16 Å), 1 Ga at 3.15 Å and 5 Ca (1 at 3.42, 2 at 3.62 and 2 at 3.70 Å)", "Au": "8 Ca (2 at 3.06, 4 at 3.11 and 2 at 3.16 Å)", "Ga": "8 Ca (4 at 3.14 and 4 at 3.15 Å)"}, "shortest_distances_of_other_pairs_Å": {"Au–Ga": 3.6, "Au–Au": 3.82}, "lowest_mixture_of_other_formulas": [{"formula": "Ca5Au2Ga", "space_group": "I4/mcm", "share_of_atoms": 0.54, "formation_energy_eV_per_atom": -0.626, "structure_is_from": "Alexandria"}, {"formula": "Ca5Au2", "space_group": "C2/c", "share_of_atoms": 0.306, "formation_energy_eV_per_atom": -0.573, "structure_is_from": "the Materials Project"}, {"formula": "Ca28Ga11", "space_group": "Imm2", "share_of_atoms": 0.155, "formation_energy_eV_per_atom": -0.362, "structure_is_from": "the Materials Project"}], "energy_above_that_mixture_meV_per_atom": 54}, "notes_on_the_results": {"notes": ["The strongest bonds, judged by their lengths, form layers, and the shortest contact between those is Ca–Ca at 4.04 Å.", "No moments survive from a start with parallel spins.", "The Ca–Ca contact of 4.04 Å isn't counted as a bond, but is at most 5% longer than the bonds in Ca metal, so the crystal's bonding may well be three-dimensional after all."]}, "run_times": {"relaxation_and_ground_state": ["The learned potential PET-MAD, first guess at the structure, which DFT may not use (9 atoms): 16 s on 4 vCPUs (Intel Xeon).", "r²SCAN single point, 3 runs (9 atoms): from 11 s (160 k-points, light settings) to 24 s (160 k-points, spin-polarised, light settings) on 4 vCPUs, summing to 55 s.", "r²SCAN relaxation, 2 runs (9 atoms): 12 s (160 k-points, 5 steps) and 13 s (320 k-points, 4 steps) on 16 vCPUs (AMD EPYC).", "r²SCAN single point with band energies (9 atoms, 192 k-points, bands at 186 k-points): 13 s on 16 vCPUs (AMD EPYC).", "r²SCAN single point with density of states (9 atoms, 81 k-points, 648-point k-mesh for the density of states): 11 s on 16 vCPUs (AMD EPYC).", "r²SCAN+SOC single point with density of states (9 atoms, 81 k-points, 648-point k-mesh for the density of states): 29 s on 16 vCPUs (AMD EPYC).", "Together these used 26 vCPU-minutes."]}}